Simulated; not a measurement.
{"formula": "BaCl2·H2O", "space_group": "Pnma", "property": "band gap", "method": {"name": "HSE06, without phonons or spin–orbit coupling, but for the values that name the coupling", "program": "dft"}, "values": {"band_gap_eV": 6.61, "gap_type": "direct", "valence_top_at": "Γ", "conduction_bottom_at": "Γ", "least_direct_gap_eV": 6.61, "band_gap_with_spin_orbit_eV": 6.58}, "structure": {"cell": {"a": 11, "b": 4.515, "c": 9.124}, "sites": [["Ba", "4c", 0.1916, 0.25, 0.1013], ["O", "4c", 0.1535, 0.25, 0.5912], ["H", "4c", 0.0824, 0.25, 0.6551], ["H", "4c", 0.1185, 0.25, 0.494], ["Cl", "4c", 0.3783, 0.25, 0.8297], ["Cl", "4c", 0.3967, 0.25, 0.377]], "relaxed_in": "r²SCAN", "starting_structure": "a calculated one from the Materials Project"}, "ground_state": {"method": "r²SCAN", "program": "dft", "energy_above_hull_meV_per_atom": 1, "band_gap_eV": 5.92, "magnetic_order": "none"}, "notes_on_the_results": {"notes": ["The gap with spin–orbit coupling is HSE06's, less the 0.03 eV that the coupling takes from the gap in r²SCAN on this structure."], "on_the_method": {"known_error": "In our tests on 19 crystals other than halides to which it gave over 6 eV, HSE06 missed the measured gap, mostly an edge of absorption, by 0.65 eV on average, and was usually too narrow."}}, "run_times": {"this_property": ["HSE06 single point with band energies (24 atoms, 12 k-points, bands at 5 k-points): 26 s on 16 vCPUs (AMD EPYC).", "r²SCAN+SOC single point with band energies (24 atoms, 24 k-points, with a search for the band edges over many further k-points): 25 s on 16 vCPUs (AMD EPYC).", "Together these used 14 vCPU-minutes.", "Of these, the runs added for a study of the band edges with spin–orbit coupling (methods run: r²SCAN+SOC) used 6.7 vCPU-minutes.", "A calculation may also rest on runs that weren't added for it."]}}